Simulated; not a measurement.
{"formula": "GaS", "space_group": "P6_3/mmc", "property": "the elastic constants, and the bulk, shear and Young's moduli", "method": {"name": "small strains, starting from the crystal as relaxed in SCAN", "program": "VASP 6.6.1", "run_in": "SCAN", "as_run": ["VASP strained the relaxed crystal, in SCAN."], "in_general": "The cell is strained slightly along each independent direction, its atoms are relaxed, and the elastic constants are read from the stresses, in the ground state's own method and magnetic order. The moduli are Hill's means for a dense polycrystal at 0 K. They say how a perfect crystal gives at first, and nothing of when it yields or breaks. Our DFT code, VASP or ABINIT gives the forces and stresses, and our own scripts fit the constants to them. Outside our DFT code they also relax the atoms, and they correct VASP's stress for its cutoff."}, "notes": ["VASP strained the relaxed crystal, in SCAN."], "caution": "Some of these results are doubtful; see the notes after them.", "structure": {"cell": {"a": 3.591, "c": 15.999}, "sites": [["Ga", "4f", "1/3", "2/3", 0.1738], ["S", "4f", "1/3", "2/3", 0.6071]], "relaxed_in": "SCAN", "starting_structure": "a measured one from the Crystallography Open Database"}, "values": {"bulk_modulus_in_GPa": null, "shear_modulus_in_GPa": null, "Young's_modulus_in_GPa": null}, "notes_on_the_results": {"notes": ["Stiffness: no reliable result. Two cells with opposite strains lie on average 0.09 meV per atom lower than they would if their stress were linear in the strain, so the stresses give no reliable elastic constants. That happens where the atoms are about to shift off their places, and any strain of that kind tips them.", "A linear fit to the stresses all the same gives, in GPa, C₁₁ = 116, C₁₂ = 26.3, C₁₃ = 4.3, C₃₃ = 27.2, C₄₄ = 5.2 (atoms relaxed under strains of about 1%, x along a and y in the plane of a and b). Hill's mean of those gives a bulk modulus of 29.0 GPa and a shear modulus of 18.1 GPa. These numbers may be far off, and don't count as results."]}, "run_times": {"this_calculation": ["The learned potential PET-OMat, finite-difference Hessian to precondition DFT's relaxation, 5 runs (8 atoms): 10 to 14 s each on 4 vCPUs (AMD EPYC), summing to 56 s.", "VASP, SCAN relaxation in a fixed cell for the elastic constants, 5 runs (8 atoms, 128 k-points): from 8.3 min (3 steps) to 1.7 h (23 steps) on 16 vCPUs (AMD EPYC), summing to 3.4 h.", "Together these used 54 vCPU-hours."]}}